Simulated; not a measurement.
{"formula": "Sc2HfSb3", "space_group": "I4/mmm", "property": "electric field gradients and quadrupole couplings", "method": {"name": "r²SCAN+rVV10", "program": "dft", "known_error": "In our tests on 74 crystals, 83 quadrupole couplings of various elements lay typically 10% from the measured ones, and within 25% four times in five, though small ones can be far off."}, "notes": ["Spin–orbit coupling is left out, which can move the gradients at and beside Hf and Sb. In our tests it moved some heavy elements' by next to nothing, and Bi's in Bi₂Se₃ by over half."], "caution": "Some of these results are doubtful; see the notes after them.", "structure": {"cell": {"a": 4.118, "c": 17.449}, "sites": [["Sc", "4e", 0, 0, 0.3324], ["Hf", "2a", 0, 0, 0], ["Sb", "2b", 0, 0, 0.5], ["Sb", "4e", 0, 0, 0.1654]], "relaxed_in": "r²SCAN+rVV10", "starting_structure": "a calculated one from the Alexandria database"}, "values": {"sites": null}, "ground_state": {"method": "r²SCAN+rVV10", "program": "dft", "energy_above_hull_meV_per_atom": 48, "magnetic_order": "none"}, "notes_on_the_results": {"notes": ["The gradients are for atoms at rest. Vzz is the tensor's principal value of largest size, in 10²¹ V/m², and η its asymmetry. C_Q is the size of eQVzz/h, for ¹²¹Sb, which has spin 5/2 and Q = −543 mb (Stone, IAEA, INDC(NDS)-0833, 2021). A site's number counts its element's sites in the structure's order. None is given as a value, since a gradient at Sb didn't settle.", "At Sb1, Vzz = −1.29 along c (towards a neighbouring Sc) and η = 0, so ¹²¹Sb has C_Q = 16.9 MHz and its highest NQR line at 5.08 MHz. A coarser mesh of k-points changes it by 6%.", "The gradient at Sb2 didn't settle, since its Vzz of about +0.17 changes by 0.07 on a coarser mesh of k-points.", "By Löwdin's projections, Sb1's p orbital along the axis of Vzz holds 1.31 electrons, and the two across it 1.29 each on average. These counts move charge from anions to cations, so they compare only between sites with like neighbours, and to about 0.03 electron. In our tests an imbalance of under 0.2 electron followed the gradient poorly.", "Vzz at other sites: Sc +0.43, Hf −6.84.", "At another element's site that isn't called unsure, a coarser mesh of k-points may change the gradient by up to a quarter, or by 0.04 × 10²¹ V/m² where it is small."]}, "run_times": {"this_property": ["r²SCAN+rVV10 single point with electric field gradients, 2 runs (6 atoms): 10 s (1,600 k-points) and 22 s (2,700 k-points) on 16 vCPUs.", "r²SCAN+rVV10 single point (6 atoms, 576 k-points): 22 s on 4 vCPUs (AMD EPYC).", "Together these used 10 vCPU-minutes."]}}